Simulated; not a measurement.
{"property": "how strain changes a point defect's energies", "host": "C54 TiSi2", "formula": "TiSi2", "defect": "Co on a site of Ti", "symbol": "Co_Ti", "method": "Plane-wave PAW DFT, in a supercell of 96 sites with 4×4×4 k-points, Methfessel–Paxton smearing of 0.2 eV and the defect's own symmetry, at 0 K and without vibrations, dispersion or spin–orbit coupling. It started on that site and was rattled and relaxed, and no other site was searched. PBEsol relaxed the atoms to 0.005 eV/Å without strain, and to 0.01 at each strain of the series. r²SCAN and RPBE each moved the atoms again, without strain. Each method has its own lattice and elastic constants, and its cutoff's middle is 390 eV in PBEsol, 570 eV in r²SCAN and 390 eV in RPBE. Each relaxed cell was searched for lower electronic states of that symmetry. A strained one starts from the unstrained structure and magnetic order, so another form may come lower under strain. Dipoles come from the stress less the perfect supercell's, averaged over the defect's own symmetry.", "known_error": "On about 4×4×4 k-points the main method (PBEsol, or RPBE in Fe, Co and Ni) missed 63 measured volumes of solutes and vacancies in elemental metals by just over 25% of their mean size on average, with every clear sign right, which narrowly fails a mark that was set beforehand. It was worst in iron and for both vacancies that were checked, whose contractions came out about twice the measured ones. No compound was checked. The series' departures from straight lines depend on the k-mesh, and are unsure.", "definitions": "Strain and stress are positive in tension. The conventional cell's a lies along x and its b in the plane of x and y, and tensors are listed as xx, yy, zz, yz, xz and xy. The elastic dipole is minus the formation energy's slope in the strain, with the atoms' chemical potentials fixed. The relaxation volume is that energy's slope in the pressure, where 1 Å³ is 6.24 meV/GPa. It's the crystal's change of volume at a fixed number of sites. An atom's listed neighbours are only its nearest, and may leave out bonds that are over about a tenth longer. Under biaxial strain the crystal is a film on the named plane with a free face, and under uniaxial stress a bar along the named direction with free sides, both by linear elasticity.", "notes": ["In this host the slopes under biaxial strain or uniaxial stress may depend on the k-mesh. In three of eight repeats on a finer k-mesh in non-cubic metals, a single defect's slope under biaxial strain or uniaxial stress moved by 12 to 17%, while its volume held."], "host_crystal": {"space_group": "Fddd", "a_b_c_Å": {"PBEsol": [4.761, 8.179, 8.499], "r²SCAN": [4.779, 8.228, 8.52], "RPBE": [4.836, 8.321, 8.611]}, "volume_per_atom_Å3": {"PBEsol": 13.79, "r²SCAN": 13.96, "RPBE": 14.44}, "bulk_modulus_GPa": {"PBEsol": 151, "r²SCAN": 147, "RPBE": 133}, "elastic_constants_in_PBEsol_GPa": {"C11": 336, "C12": 31, "C13": 87, "C22": 338, "C23": 27, "C33": 428, "C44": 76, "C55": 111, "C66": 124}}, "structure_in_PBEsol": {"point_group_within_0.04_Å": "222", "in_words": "One Co has 4 Si at 2.47 Å and 4 Si at 2.76 Å, and lies on a site of Ti, which in the perfect crystal has 10 neighbours at a mean 2.66 Å.", "nearest_atoms_Å": ["Co 0.00 0.00 0.00", "Si -1.16 0.71 -2.06", "Si 1.16 0.71 2.06", "Si -1.16 -0.71 2.06", "Si 1.16 -0.71 -2.06", "Si -2.40 -1.36 -0.03", "Si -2.40 1.36 0.03", "Si 2.40 -1.36 0.03", "Si 2.40 1.36 -0.03"]}, "Bader_charges_and_volumes_in_PBEsol": "Co -0.26 e and 13.0 Å³; the perfect host's Si -0.54 e and 15.6 Å³; the perfect host's Ti +1.08 e and 10.2 Å³", "elastic_dipole_eV": {"PBEsol": [-8.3, -5.6, -6.8, 0.0, 0.0, 0.0], "r²SCAN": [-9.1, -5.1, -7.4, 0.0, 0.0, 0.0], "RPBE": [-7.6, -4.3, -6.4, 0.0, 0.0, 0.0]}, "relaxation_volume_Å3": {"PBEsol": -7.3, "r²SCAN": -7.7, "RPBE": -7.2}, "slopes_of_the_formation_energy": {"meV_per_%_of_biaxial_strain": {"(0 0 1)": {"PBEsol": 121, "r²SCAN": 124, "RPBE": 102}}, "meV_per_%_of_strain_under_uniaxial_stress": {"[1 0 0]": {"PBEsol": 66, "r²SCAN": 74, "RPBE": 61}}}, "agreement_of_the_methods": "Each of the defect's volumes and slopes has 3 methods. Of the 3 that aren't close to zero, they agree on every sign, and their range is a median 17% of the largest size.", "series_in_PBEsol": {"hydrostatic_pressure": {"volume_change_%": [-1.5, 0.0, 1.5], "pressure_GPa": [2.35, 0.0, -2.19], "defect": {"change_in_formation_energy_meV": [-106, 0, 100], "mean_distance_from_Co_to_its_8_nearest_Si_Å": [2.604, 2.617, 2.63]}}, "biaxial_strain_on_(0 0 1)": {"strain_%": [-2.0, -1.0, 0.0, 1.0, 2.0], "stress_GPa": [-7.89, -3.73, 0.0, 3.33, 6.28], "volume_change_per_unit_strain": 1.73, "defect": {"change_in_formation_energy_meV": [-299, -136, 0, 107, 190], "mean_distance_from_Co_to_its_8_nearest_Si_Å": [2.581, 2.599, 2.617, 2.636, 2.654]}}, "uniaxial_stress_along_[1 0 0]": {"strain_%": [-1.0, 0.0, 1.0], "stress_GPa": [-3.27, 0.0, 3.06], "volume_change_per_unit_strain": 0.73, "defect": {"change_in_formation_energy_meV": [-72, 0, 60], "mean_distance_from_Co_to_its_8_nearest_Si_Å": [2.601, 2.617, 2.633]}}}, "run_times": ["PBEsol relaxation, in the DFT code (96 atoms): 21 s on 32 vCPUs (AMD EPYC).", "PBEsol relaxation and search for lower states of the perfect supercell, in the DFT code (96 atoms): 91 s on 32 vCPUs (AMD EPYC).", "PBEsol relaxation and search for lower states, in the DFT code (96 atoms): 124 s on 32 vCPUs (AMD EPYC).", "PBEsol relaxations and searches for lower states under strain of the perfect supercell, in the DFT code, 3 runs (96 atoms): 197 to 378 s each on 32 vCPUs (AMD EPYC).", "PBEsol relaxations and searches for lower states under strain, in the DFT code, 3 runs (96 atoms): 185 to 338 s each on 32 vCPUs (AMD EPYC).", "r²SCAN relaxation and search for lower states of the perfect supercell, in the DFT code (96 atoms): 141 s on 32 vCPUs (AMD EPYC).", "r²SCAN relaxation and search for lower states, in the DFT code (96 atoms): 410 s on 32 vCPUs (AMD EPYC).", "RPBE relaxation and search for lower states of the perfect supercell, in the DFT code (96 atoms): 89 s on 32 vCPUs (AMD EPYC).", "RPBE relaxation and search for lower states, in the DFT code (96 atoms): 92 s on 32 vCPUs (AMD EPYC)."]}